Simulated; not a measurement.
{"formula": "Cs4Au3Tl", "space_group": "Pmm2", "property": "electric field gradients and quadrupole couplings", "method": {"name": "r²SCAN", "program": "dft", "known_error": "These runs use's own PAW data, which differ from the ground state's."}, "notes": ["The gradients are for atoms at rest. Vzz is the tensor's principal value of largest size. A coupling is the size of eQVzz/h, for the isotope's tabulated quadrupole moment Q (Stone, IAEA, INDC(NDS)-0833, 2021). A site's number counts its element's sites in the structure's order.", "Spin–orbit coupling is left out, which can move the gradients at and beside Au and Tl. In our tests it moved some heavy elements' by next to nothing, and Bi's in Bi₂Se₃ by over half.", "We haven't compared a gradient at Tl with measurement, so the known error doesn't cover it."], "caution": "Some of these results are doubtful; see the notes after them.", "structure": {"cell": {"a": 4.992, "b": 5.196, "c": 13.383}, "sites": [["Cs", "1a", 0, 0, 0], ["Cs", "1b", 0, 0.5, 0.4789], ["Cs", "1c", 0.5, 0, 0.6787], ["Cs", "1d", 0.5, 0.5, 0.2172], ["Au", "1a", 0, 0, 0.2886], ["Au", "1b", 0, 0.5, 0.7902], ["Au", "1c", 0.5, 0, 0.4041], ["Tl", "1d", 0.5, 0.5, 0.892]], "relaxed_in": "r²SCAN", "starting_structure": "a calculated one from the Alexandria database"}, "values": {"sites": {"Cs1": {"Vzz_1e21_V_per_m2": -4.17, "asymmetry": 0.7, "isotope": "133Cs", "quadrupole_coupling_size_MHz": 0.345, "highest_NQR_line_MHz": 0.07}, "Cs2": {"Vzz_1e21_V_per_m2": -5.96, "asymmetry": 0.46, "isotope": "133Cs", "quadrupole_coupling_size_MHz": 0.494, "highest_NQR_line_MHz": 0.104}, "Cs3": {"Vzz_1e21_V_per_m2": 5.98, "asymmetry": 0.32, "isotope": "133Cs", "quadrupole_coupling_size_MHz": 0.496, "highest_NQR_line_MHz": 0.105}, "Cs4": {"Vzz_1e21_V_per_m2": -6.23, "asymmetry": 0.26, "isotope": "133Cs", "quadrupole_coupling_size_MHz": 0.517, "highest_NQR_line_MHz": 0.11}, "Au1": {"Vzz_1e21_V_per_m2": 18.8, "asymmetry": 0.6, "Vzz_axis": "along b", "isotope": "197Au", "quadrupole_coupling_size_MHz": 249, "highest_NQR_line_MHz": 132}, "Au2": {"Vzz_1e21_V_per_m2": -21.0, "asymmetry": 0.06, "Vzz_axis": "along a", "isotope": "197Au", "quadrupole_coupling_size_MHz": 278, "highest_NQR_line_MHz": 139}, "Au3": {"Vzz_1e21_V_per_m2": 18.9, "asymmetry": 0.63, "Vzz_axis": "along b", "isotope": "197Au", "quadrupole_coupling_size_MHz": 250, "highest_NQR_line_MHz": 133}, "Tl": {"Vzz_1e21_V_per_m2": 34.6, "asymmetry": 0.89}}}, "ground_state": {"method": "r²SCAN", "program": "dft", "energy_above_hull_meV_per_atom": 47, "magnetic_order": "none"}, "notes_on_the_results": {"notes": ["By Löwdin's projections in the DFT code, Au1's d orbitals hold 9.80 electrons, and dxy + dx²−y² − (dxz + dyz)/2 − dz² is 0.00, with z along the axis of Vzz; Au2's d orbitals hold 9.75 electrons, and dxy + dx²−y² − (dxz + dyz)/2 − dz² is +0.06, with z along the axis of Vzz; Au3's d orbitals hold 9.79 electrons, and dxy + dx²−y² − (dxz + dyz)/2 − dz² is 0.00, with z along the axis of Vzz. These counts move charge from anions to cations, so they compare only between sites with like neighbours, and to about 0.03 electron. A positive imbalance makes Vzz more positive, but uneven p orbitals, which aren't counted, often outweigh it.", "The gradient at Au1, Au2 and Au3 is less sure than the known error says. Those of linear gold(I) were 11 to 38% too small, and those of square-planar gold(III) up to 1.9 mm/s off, most of all where the measured one is near zero.", "At Cs1, Cs2, Cs3, Cs4 and Tl, a coarser mesh of k-points may change the gradient by up to a quarter, or by 0.04 × 10²¹ V/m² where it is small.", "Where the asymmetry is near 1, Vzz's sign and axis say little.", "The remaining notes are on the crystal's structure and ground state.", "Spin–orbit coupling takes the ground state's density of states at the Fermi level from 0.38 to 0.30 per eV per atom."]}, "run_times": {"this_property": ["r²SCAN single point with electric field gradients (8 atoms, 1,170 k-points): 5.4 min on 4 vCPUs (Intel Xeon).", "r²SCAN single point with electric field gradients on a coarser k-mesh as a check (8 atoms, 560 k-points): 71 s on 4 vCPUs (Intel Xeon).", "r²SCAN single point (8 atoms, 240 k-points): 77 s on 4 vCPUs (Intel Xeon).", "Together these used 31 vCPU-minutes."]}}